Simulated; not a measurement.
{"series": "Loss of dmae from Si(dmae)Z3 as a radical, in the gas", "what_changes": "the ligand Z, which stays", "about": "These values are gathered from the members' own records, and the series may have further members that aren't given here. A pair of members is compared in the methods that have both. The methods disagree on it if two put it in opposite orders, each by more than any stated margin, and it's otherwise too close to tell if one is within that margin. Signs are counted likewise. A percentage is null where the mean size is within the margin. Agreement between methods doesn't show that they're right.", "quantities": [{"quantity": "the reaction's enthalpy at 298 K, in kJ/mol", "methods_and_checks": ["Single points, in Gaussian bases, on PBE0-D3(BJ) structures, with shared vibrational and spin–orbit terms. CCSD(T) is in a triple-zeta basis, with MP2's correction to quadruple zeta. A member may never have been made. The check that follows covers only the members that are marked as within it. On 36 measured main-group bond enthalpies (nearly all to H, halogens or alkyls, and none of them to Ga or In), ωB97M-V is off by a mean of 10 kJ/mol (3.1%), and passes the marks that were set beforehand."], "members": [{"member": "SiH3(dmae) (Z = H)", "ωB97M-V": 465.3, "PBE0-D3(BJ)": 427.8, "r²SCAN-D4": 406.3, "ωB97M(2)": 466.4, "CCSD(T)": 469.9}, {"member": "SiMe3(dmae) (Z = Me)", "ωB97M-V": 494.6, "PBE0-D3(BJ)": 450.1, "r²SCAN-D4": 432.6, "ωB97M(2)": 493.2, "CCSD(T)": 497.9}, {"member": "SiF3(dmae) (Z = F)", "ωB97M-V": 550.3, "PBE0-D3(BJ)": 507.1, "r²SCAN-D4": 491.6, "ωB97M(2)": 547.4, "CCSD(T)": 557.8}, {"member": "SiCl3(dmae) (Z = Cl)", "ωB97M-V": 497.6, "PBE0-D3(BJ)": 454.1, "r²SCAN-D4": 434.6, "ωB97M(2)": 500.1, "CCSD(T)": 505.0}, {"member": "Si(NMe2)3(dmae) (Z = NMe2, dimethylamido)", "ωB97M-V": 510.4, "PBE0-D3(BJ)": 463.9, "r²SCAN-D4": 442.8, "ωB97M(2)": 506.6, "CCSD(T)": 513.0}, {"member": "Si(OMe)3(dmae) (Z = OMe, methoxo)", "ωB97M-V": 525.3, "PBE0-D3(BJ)": 479.8, "r²SCAN-D4": 460.7, "ωB97M(2)": 520.8, "CCSD(T)": 529.7}], "agreement": {"margin": 4.0, "all methods": {"on_each_member's_sign": {"agree": 6, "disagree": 0}, "on_each_pair's_order": {"agree": 14, "disagree": 0, "too_close_to_tell": 1}}, "PBE0-D3(BJ) against ωB97M-V": {"on_each_member's_sign": {"agree": 6, "disagree": 0}, "on_each_pair's_order": {"agree": 14, "disagree": 0, "too_close_to_tell": 1}, "mean_difference": -43.4, "mean_absolute_difference_as_percent_of_the_mean_size": 8.6, "mean_absolute_difference_in_changes_between_members_as_percent_of_their_mean_size": 10.0}, "r²SCAN-D4 against ωB97M-V": {"on_each_member's_sign": {"agree": 6, "disagree": 0}, "on_each_pair's_order": {"agree": 14, "disagree": 0, "too_close_to_tell": 1}, "mean_difference": -62.5, "mean_absolute_difference_as_percent_of_the_mean_size": 12.3, "mean_absolute_difference_in_changes_between_members_as_percent_of_their_mean_size": 11.8}, "ωB97M(2) against ωB97M-V": {"on_each_member's_sign": {"agree": 6, "disagree": 0}, "on_each_pair's_order": {"agree": 14, "disagree": 0, "too_close_to_tell": 1}, "mean_difference": -1.5, "mean_absolute_difference_as_percent_of_the_mean_size": 0.5, "mean_absolute_difference_in_changes_between_members_as_percent_of_their_mean_size": 9.7}, "CCSD(T) against ωB97M-V": {"on_each_member's_sign": {"agree": 6, "disagree": 0}, "on_each_pair's_order": {"agree": 14, "disagree": 0, "too_close_to_tell": 1}, "mean_difference": 4.97, "mean_absolute_difference_as_percent_of_the_mean_size": 1.0, "mean_absolute_difference_in_changes_between_members_as_percent_of_their_mean_size": 7.0}}}]}